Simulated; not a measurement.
{"series": "Responses to fields and strains: GaN with 2n Zn on cation sites and n Ta on cation sites, in a cell of 48 formula units, stress-free", "what_changes": "the number n", "about": "These values are gathered from the members' own records, and the series may have further members that aren't given here. A pair of members is compared in the methods that have both. The methods disagree on it if two put it in opposite orders, each by more than any stated margin, and it's otherwise too close to tell if one is within that margin. Signs are counted likewise. A percentage is null where the mean size is within the margin. Agreement between methods doesn't show that they're right.", "quantities": [{"quantity": "the wurtzite phase's static permittivity along c", "methods_and_checks": ["DFT, for one domain at 0 K, from structures that the learned potential PET-MAD proposed. Each functional has its own relaxations. Against measurements, the static permittivity of stress-free cells in r²SCAN+rVV10 had errors of +0 to +1% (2 values) in GaN."], "members": [{"member": "n = 0 (Ga48N48)", "r²SCAN+rVV10": 10.54, "r²SCAN": 10.63, "PBEsol": 11.19, "LDA": 10.7, "HSE06": 10.28}, {"member": "n = 1 (Ga45Zn2TaN48)", "r²SCAN+rVV10": 11.02, "r²SCAN": 11.12, "PBEsol": 11.73, "LDA": 11.23, "HSE06": 10.76}, {"member": "n = 2 (Ga42Zn4Ta2N48)", "r²SCAN+rVV10": 11.17, "r²SCAN": 11.27, "PBEsol": 11.9, "LDA": 11.41, "HSE06": 10.91}, {"member": "n = 4 (Ga36Zn8Ta4N48)", "r²SCAN+rVV10": 11.79, "r²SCAN": 11.91, "PBEsol": 12.62, "LDA": 12.12, "HSE06": 11.55}, {"member": "n = 8 (Ga24Zn16Ta8N48)", "r²SCAN+rVV10": 14.11, "r²SCAN": 14.23, "PBEsol": 15.33, "LDA": 14.92, "HSE06": 13.91}], "agreement": {"margin": 0.05, "all methods": {"on_each_member's_sign": {"agree": 5, "disagree": 0}, "on_each_pair's_order": {"agree": 10, "disagree": 0}}, "r²SCAN against r²SCAN+rVV10": {"on_each_member's_sign": {"agree": 5, "disagree": 0}, "on_each_pair's_order": {"agree": 10, "disagree": 0}, "mean_difference": 0.106, "mean_absolute_difference_as_percent_of_the_mean_size": 0.9, "mean_absolute_difference_in_changes_between_members_as_percent_of_their_mean_size": 1.0}, "PBEsol against r²SCAN+rVV10": {"on_each_member's_sign": {"agree": 5, "disagree": 0}, "on_each_pair's_order": {"agree": 10, "disagree": 0}, "mean_difference": 0.828, "mean_absolute_difference_as_percent_of_the_mean_size": 7.1, "mean_absolute_difference_in_changes_between_members_as_percent_of_their_mean_size": 15.9}, "LDA against r²SCAN+rVV10": {"on_each_member's_sign": {"agree": 5, "disagree": 0}, "on_each_pair's_order": {"agree": 10, "disagree": 0}, "mean_difference": 0.35, "mean_absolute_difference_as_percent_of_the_mean_size": 3.0, "mean_absolute_difference_in_changes_between_members_as_percent_of_their_mean_size": 18.0}, "HSE06 against r²SCAN+rVV10": {"on_each_member's_sign": {"agree": 5, "disagree": 0}, "on_each_pair's_order": {"agree": 10, "disagree": 0}, "mean_difference": -0.244, "mean_absolute_difference_as_percent_of_the_mean_size": 2.1, "mean_absolute_difference_in_changes_between_members_as_percent_of_their_mean_size": 1.8}}}, {"quantity": "the wurtzite phase's e33, in C/m²", "methods_and_checks": ["DFT, for one domain at 0 K, from structures that the learned potential PET-MAD proposed. Each functional has its own relaxations. This quantity wasn't checked against measurements in GaN."], "members": [{"member": "n = 0 (Ga48N48)", "r²SCAN+rVV10": 0.79, "r²SCAN": 0.73, "PBEsol": 0.75, "LDA": 0.81, "HSE06": 0.77}, {"member": "n = 1 (Ga45Zn2TaN48)", "r²SCAN+rVV10": 0.82, "r²SCAN": 0.75, "PBEsol": 0.78, "LDA": 0.85, "HSE06": 0.79}, {"member": "n = 2 (Ga42Zn4Ta2N48)", "r²SCAN+rVV10": 0.86, "r²SCAN": 0.79, "PBEsol": 0.82, "LDA": 0.89, "HSE06": 0.83}, {"member": "n = 4 (Ga36Zn8Ta4N48)", "r²SCAN+rVV10": 0.9, "r²SCAN": 0.82, "PBEsol": 0.87, "LDA": 0.95, "HSE06": 0.85}, {"member": "n = 8 (Ga24Zn16Ta8N48)", "r²SCAN+rVV10": 1.41, "r²SCAN": 1.24, "PBEsol": 1.41, "LDA": 1.63, "HSE06": 1.21}], "agreement": {"margin": 0.015, "all methods": {"on_each_member's_sign": {"agree": 5, "disagree": 0}, "on_each_pair's_order": {"agree": 10, "disagree": 0}}, "r²SCAN against r²SCAN+rVV10": {"on_each_member's_sign": {"agree": 5, "disagree": 0}, "on_each_pair's_order": {"agree": 10, "disagree": 0}, "mean_difference": -0.09, "mean_absolute_difference_as_percent_of_the_mean_size": 9.4, "mean_absolute_difference_in_changes_between_members_as_percent_of_their_mean_size": 17.4}, "PBEsol against r²SCAN+rVV10": {"on_each_member's_sign": {"agree": 5, "disagree": 0}, "on_each_pair's_order": {"agree": 10, "disagree": 0}, "mean_difference": -0.03, "mean_absolute_difference_as_percent_of_the_mean_size": 3.1, "mean_absolute_difference_in_changes_between_members_as_percent_of_their_mean_size": 6.8}, "LDA against r²SCAN+rVV10": {"on_each_member's_sign": {"agree": 5, "disagree": 0}, "on_each_pair's_order": {"agree": 10, "disagree": 0}, "mean_difference": 0.07, "mean_absolute_difference_as_percent_of_the_mean_size": 7.3, "mean_absolute_difference_in_changes_between_members_as_percent_of_their_mean_size": 31.8}, "HSE06 against r²SCAN+rVV10": {"on_each_member's_sign": {"agree": 5, "disagree": 0}, "on_each_pair's_order": {"agree": 10, "disagree": 0}, "mean_difference": -0.066, "mean_absolute_difference_as_percent_of_the_mean_size": 6.9, "mean_absolute_difference_in_changes_between_members_as_percent_of_their_mean_size": 28.8}}}, {"quantity": "the wurtzite phase's d33 with its plane clamped, in pm/V", "methods_and_checks": ["DFT, for one domain at 0 K, from structures that the learned potential PET-MAD proposed. Each functional has its own relaxations. This quantity wasn't checked against measurements in GaN."], "members": [{"member": "n = 0 (Ga48N48)", "r²SCAN+rVV10": 1.96, "r²SCAN": 1.82, "PBEsol": 1.96, "LDA": 1.98, "HSE06": 1.92}, {"member": "n = 1 (Ga45Zn2TaN48)", "r²SCAN+rVV10": 2.13, "r²SCAN": 1.98, "PBEsol": 2.15, "LDA": 2.18, "HSE06": 2.08}, {"member": "n = 2 (Ga42Zn4Ta2N48)", "r²SCAN+rVV10": 2.32, "r²SCAN": 2.16, "PBEsol": 2.35, "LDA": 2.39, "HSE06": 2.25}, {"member": "n = 4 (Ga36Zn8Ta4N48)", "r²SCAN+rVV10": 2.64, "r²SCAN": 2.44, "PBEsol": 2.69, "LDA": 2.74, "HSE06": 2.51}, {"member": "n = 8 (Ga24Zn16Ta8N48)", "r²SCAN+rVV10": 5.59, "r²SCAN": 4.95, "PBEsol": 5.92, "LDA": 6.44, "HSE06": 4.94}], "agreement": {"margin": 0.05, "all methods": {"on_each_member's_sign": {"agree": 5, "disagree": 0}, "on_each_pair's_order": {"agree": 10, "disagree": 0}}, "r²SCAN against r²SCAN+rVV10": {"on_each_member's_sign": {"agree": 5, "disagree": 0}, "on_each_pair's_order": {"agree": 10, "disagree": 0}, "mean_difference": -0.258, "mean_absolute_difference_as_percent_of_the_mean_size": 8.8, "mean_absolute_difference_in_changes_between_members_as_percent_of_their_mean_size": 13.5}, "PBEsol against r²SCAN+rVV10": {"on_each_member's_sign": {"agree": 5, "disagree": 0}, "on_each_pair's_order": {"agree": 10, "disagree": 0}, "mean_difference": 0.086, "mean_absolute_difference_as_percent_of_the_mean_size": 2.9, "mean_absolute_difference_in_changes_between_members_as_percent_of_their_mean_size": 8.9}, "LDA against r²SCAN+rVV10": {"on_each_member's_sign": {"agree": 5, "disagree": 0}, "on_each_pair's_order": {"agree": 10, "disagree": 0}, "mean_difference": 0.218, "mean_absolute_difference_as_percent_of_the_mean_size": 7.4, "mean_absolute_difference_in_changes_between_members_as_percent_of_their_mean_size": 22.0}, "HSE06 against r²SCAN+rVV10": {"on_each_member's_sign": {"agree": 5, "disagree": 0}, "on_each_pair's_order": {"agree": 10, "disagree": 0}, "mean_difference": -0.188, "mean_absolute_difference_as_percent_of_the_mean_size": 6.4, "mean_absolute_difference_in_changes_between_members_as_percent_of_their_mean_size": 16.7}}}, {"quantity": "the wurtzite phase's thickness coupling kt², in %", "methods_and_checks": ["DFT, for one domain at 0 K, from structures that the learned potential PET-MAD proposed. Each functional has its own relaxations. This quantity wasn't checked against measurements in GaN."], "members": [{"member": "n = 0 (Ga48N48)", "r²SCAN+rVV10": 1.6, "r²SCAN": 1.4, "PBEsol": 1.5, "LDA": 1.7, "HSE06": 1.6}, {"member": "n = 1 (Ga45Zn2TaN48)", "r²SCAN+rVV10": 1.8, "r²SCAN": 1.5, "PBEsol": 1.6, "LDA": 1.8, "HSE06": 1.7}, {"member": "n = 2 (Ga42Zn4Ta2N48)", "r²SCAN+rVV10": 2.0, "r²SCAN": 1.7, "PBEsol": 1.8, "LDA": 2.1, "HSE06": 1.9}, {"member": "n = 4 (Ga36Zn8Ta4N48)", "r²SCAN+rVV10": 2.2, "r²SCAN": 1.9, "PBEsol": 2.1, "LDA": 2.4, "HSE06": 2.0}, {"member": "n = 8 (Ga24Zn16Ta8N48)", "r²SCAN+rVV10": 5.9, "r²SCAN": 4.7, "PBEsol": 5.8, "LDA": 7.3, "HSE06": 4.6}], "agreement": {"margin": 0.15, "all methods": {"on_each_member's_sign": {"agree": 5, "disagree": 0}, "on_each_pair's_order": {"agree": 8, "disagree": 0, "too_close_to_tell": 2}}, "r²SCAN against r²SCAN+rVV10": {"on_each_member's_sign": {"agree": 5, "disagree": 0}, "on_each_pair's_order": {"agree": 9, "disagree": 0, "too_close_to_tell": 1}, "mean_difference": -0.46, "mean_absolute_difference_as_percent_of_the_mean_size": 17.0, "mean_absolute_difference_in_changes_between_members_as_percent_of_their_mean_size": 22.2}, "PBEsol against r²SCAN+rVV10": {"on_each_member's_sign": {"agree": 5, "disagree": 0}, "on_each_pair's_order": {"agree": 9, "disagree": 0, "too_close_to_tell": 1}, "mean_difference": -0.14, "mean_absolute_difference_as_percent_of_the_mean_size": 5.2, "mean_absolute_difference_in_changes_between_members_as_percent_of_their_mean_size": 3.3}, "LDA against r²SCAN+rVV10": {"on_each_member's_sign": {"agree": 5, "disagree": 0}, "on_each_pair's_order": {"agree": 9, "disagree": 0, "too_close_to_tell": 1}, "mean_difference": 0.36, "mean_absolute_difference_as_percent_of_the_mean_size": 13.3, "mean_absolute_difference_in_changes_between_members_as_percent_of_their_mean_size": 32.2}, "HSE06 against r²SCAN+rVV10": {"on_each_member's_sign": {"agree": 5, "disagree": 0}, "on_each_pair's_order": {"agree": 8, "disagree": 0, "too_close_to_tell": 2}, "mean_difference": -0.34, "mean_absolute_difference_as_percent_of_the_mean_size": 12.6, "mean_absolute_difference_in_changes_between_members_as_percent_of_their_mean_size": 30.0}}}, {"quantity": "the wurtzite phase's C33, in GPa", "methods_and_checks": ["DFT, for one domain at 0 K, from structures that the learned potential PET-MAD proposed. Each functional has its own relaxations. Against measurements, the stiffness of stress-free cells in r²SCAN+rVV10 had errors of −2 to +5% (5 values) in GaN."], "members": [{"member": "n = 0 (Ga48N48)", "r²SCAN+rVV10": 404.0, "r²SCAN": 399.0, "PBEsol": 382.0, "LDA": 409.0, "HSE06": 401.0}, {"member": "n = 1 (Ga45Zn2TaN48)", "r²SCAN+rVV10": 385.0, "r²SCAN": 380.0, "PBEsol": 364.0, "LDA": 389.0, "HSE06": 381.0}, {"member": "n = 2 (Ga42Zn4Ta2N48)", "r²SCAN+rVV10": 370.0, "r²SCAN": 366.0, "PBEsol": 350.0, "LDA": 374.0, "HSE06": 366.0}, {"member": "n = 4 (Ga36Zn8Ta4N48)", "r²SCAN+rVV10": 342.0, "r²SCAN": 338.0, "PBEsol": 324.0, "LDA": 347.0, "HSE06": 337.0}, {"member": "n = 8 (Ga24Zn16Ta8N48)", "r²SCAN+rVV10": 253.0, "r²SCAN": 252.0, "PBEsol": 239.0, "LDA": 253.0, "HSE06": 245.0}], "agreement": {"margin": 1.5, "all methods": {"on_each_member's_sign": {"agree": 5, "disagree": 0}, "on_each_pair's_order": {"agree": 10, "disagree": 0}}, "r²SCAN against r²SCAN+rVV10": {"on_each_member's_sign": {"agree": 5, "disagree": 0}, "on_each_pair's_order": {"agree": 10, "disagree": 0}, "mean_difference": -3.8, "mean_absolute_difference_as_percent_of_the_mean_size": 1.1, "mean_absolute_difference_in_changes_between_members_as_percent_of_their_mean_size": 2.6}, "PBEsol against r²SCAN+rVV10": {"on_each_member's_sign": {"agree": 5, "disagree": 0}, "on_each_pair's_order": {"agree": 10, "disagree": 0}, "mean_difference": -19.0, "mean_absolute_difference_as_percent_of_the_mean_size": 5.4, "mean_absolute_difference_in_changes_between_members_as_percent_of_their_mean_size": 5.5}, "LDA against r²SCAN+rVV10": {"on_each_member's_sign": {"agree": 5, "disagree": 0}, "on_each_pair's_order": {"agree": 10, "disagree": 0}, "mean_difference": 3.6, "mean_absolute_difference_as_percent_of_the_mean_size": 1.0, "mean_absolute_difference_in_changes_between_members_as_percent_of_their_mean_size": 3.2}, "HSE06 against r²SCAN+rVV10": {"on_each_member's_sign": {"agree": 5, "disagree": 0}, "on_each_pair's_order": {"agree": 10, "disagree": 0}, "mean_difference": -4.8, "mean_absolute_difference_as_percent_of_the_mean_size": 1.4, "mean_absolute_difference_in_changes_between_members_as_percent_of_their_mean_size": 3.2}}}]}